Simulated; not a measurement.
{"formula": "CdSnSbP", "space_group": "I2_12_12_1", "property": "lattice thermal conductivity", "of": {"temperature_K": 300}, "method": {"name": "the phonons' Boltzmann equation with three-phonon, four-phonon and isotope scattering but none by electrons, and wave-like tunnelling between branches, on forces from r²SCAN+rVV10", "program": "The DFT code, phono3py 4.13 and FourPhonon 1.3, with our own scripts for the force constants", "known_error": "In our test of r²SCAN near 300 K on 44 crystals that are bonded in three dimensions, it lay typically 13% above single crystals' measured values and 50% above polycrystals', and one in ten was off by a factor of 2. None of those was a metal or a magnet, or held hydrogen."}, "notes": ["Sb and P are ordered here on sites with like surroundings, over which a real sample may mix them at random. The conductivity is the ordered model's. Scattering by disorder is left out, so the disordered alloy's may be several times lower, above all where it mixes unlike masses.", "The conductivity is a mean over directions, for the perfect lattice as it is at 0 K, whether or not that survives to this temperature.", "The force constants were fitted to the forces in 178 randomly displaced supercells, without the long-range forces of Born charges, which need a gap.", "The strongest bonds set the cubic forces' share, which says little of a loosely held atom.", "The carriers' medians are weighted by the heat that each mode carries, and that of the free path needn't be the product of the other two. These medians follow whichever modes still carry the heat, so more scattering can raise them.", "Branches are counted from the lowest at each wavevector.", "The phonons' mesh has 1,210 wavevectors, and a listed mode's share of the heat is that of all its equivalent wavevectors together. The modes nearest Γ also stand for the longer waves that the mesh misses, so their shares, and those of the lowest frequencies, depend on the mesh. The four-phonon rates are sampled at random, so the lifetime and share of a mode that is scattered mostly that way can be far off.", "Tunnelling between branches is in the conductivity, and is left out of the shares of the heat and of the medians.", "The grains' walls are taken to scatter every phonon. The values by axis within one grain have the bulk crystal's tunnelling.", "The heat capacity and the diffusivity too are the vibrations' alone.", "The supercells' electrons are smeared by 0.2 eV, which weakens any anomaly that comes from the Fermi surface.", "Wavevectors q are in the reciprocal axes of the conventional cell.", "The values leave out spin–orbit coupling."], "caution": "The crystal's structure or ground state is in some doubt; see the notes after the results.", "values": {"conductivity_W_per_m_K": 5.7, "conductivity_by_axis_W_per_m_K": {"a": 5.4, "b": 6.5, "c": 5.1}, "isotopically_pure_conductivity_W_per_m_K": 5.7, "conductivity_in_100_nm_grains_W_per_m_K": 2.4, "conductivity_by_axis_within_one_100_nm_grain_W_per_m_K": {"a": 2.4, "b": 2.9, "c": 2.0}, "frequency_below_which_heat_is_carried_in_100_nm_grains_cm-1": {"50%": 41, "90%": 101}, "percent_of_heat_by_the_lowest_three_branches_in_100_nm_grains": 53, "lattice_thermal_diffusivity_mm2_per_s": 4.3, "isochoric_heat_capacity_MJ_per_m3_K": 1.32, "heat_carriers": {"median_free_path_nm": 210, "median_speed_km_per_s": 1.9, "median_lifetime_ps": 100, "percent_of_heat_capacity_that_carries_half_the_heat": 0.48}, "frequency_below_which_heat_is_carried_cm-1": {"50%": 26, "90%": 70}, "percent_of_heat_by_frequency_cm-1": {"0 to 20": 37, "20 to 30": 25, "30 to 40": 13, "40 to 50": 5, "50 to 60": 5, "60 to 70": 4, "70 to 80": 2, "80 to 90": 2, "90 to 100": 2, "over 100": 5}, "percent_of_heat_by_branch": {"1": 30, "2": 27, "3": 21, "4": 2, "5": 3, "6": 3, "7 to 24": 14}, "modes_that_carry_the_most_heat": [{"branch": 3, "at": "q = (0, 0, 1/5)", "equivalent_wavevectors": 2, "frequency_cm-1": 20, "speed_km_per_s": 3.6, "lifetime_ps": 280, "percent_of_heat": 3.9}, {"branch": 3, "at": "q = (1/11, 1/11, 0)", "equivalent_wavevectors": 4, "frequency_cm-1": 28, "speed_km_per_s": 3.7, "lifetime_ps": 140, "percent_of_heat": 3.2}, {"branch": 3, "at": "q = (1/11, 0, 0)", "equivalent_wavevectors": 2, "frequency_cm-1": 18, "speed_km_per_s": 3.5, "lifetime_ps": 260, "percent_of_heat": 3.0}, {"branch": 3, "at": "q = (0, 1/11, 0)", "equivalent_wavevectors": 2, "frequency_cm-1": 18, "speed_km_per_s": 3.7, "lifetime_ps": 220, "percent_of_heat": 2.8}, {"branch": 2, "at": "q = (1/11, 1/11, 1/5)", "equivalent_wavevectors": 8, "frequency_cm-1": 16, "speed_km_per_s": 1.7, "lifetime_ps": 230, "percent_of_heat": 2.0}, {"branch": 1, "at": "q = (1/11, 1/11, 1/5)", "equivalent_wavevectors": 8, "frequency_cm-1": 15, "speed_km_per_s": 1.8, "lifetime_ps": 220, "percent_of_heat": 2.0}, {"branch": 1, "at": "q = (0, 1/11, 0)", "equivalent_wavevectors": 2, "frequency_cm-1": 11, "speed_km_per_s": 2.3, "lifetime_ps": 420, "percent_of_heat": 2.0}, {"branch": 3, "at": "q = (0, 1/11, 1/5)", "equivalent_wavevectors": 4, "frequency_cm-1": 29, "speed_km_per_s": 3.6, "lifetime_ps": 85, "percent_of_heat": 1.9}], "heat_capacity_weighted_anharmonic_linewidth_percent_of_frequency": 1.3, "cubic_forces_at_classical_thermal_displacements_percent_of_harmonic": 19, "four_phonon_percent_of_heat_carrying_phonons_scattering": 16, "tunnelling_percent_of_conductivity": 1}, "structure": {"cell": {"a": 6.127, "b": 6.263, "c": 12.296}, "sites": [["Cd", "4c", 0, 0.25, 0.1033], ["Sn", "4c", 0, 0.25, 0.6174], ["Sb", "4a", 0.2354, 0, 0.25], ["P", "4b", 0.25, 0.516, 0]], "relaxed_in": "r²SCAN+rVV10", "starting_structure": "a calculated one from the Open Quantum Materials Database"}, "ground_state": {"method": "r²SCAN+rVV10", "program": "dft", "energy_above_hull_meV_per_atom": 44, "magnetic_order": "none"}, "notes_on_the_results": {"notes": ["In r²SCAN+rVV10 the crystal has no gap, or one of under 0.1 eV. Heat that electrons carry, which is most of a good metal's, is left out, and so is their scattering of phonons. In our test, InAs, InSb and black phosphorus, whose calculated gaps are under 0.1 eV, came within 13% of their measured conductivities. Cu, TiC and θ-TaN came within 15% of the lattice's part in published calculations that have that scattering, but W was 4 times as high. Al was about 2 to 3.5 times as high as published even without it. TiN, HfN, TaC and NbC, which were checked for their high values, were 4 to 9 times as high as published lattice parts.", "The conductivity would be 21% higher without four-phonon scattering, and 1% lower in the relaxation-time approximation.", "Our own correction for the longest sound waves, which phono3py's mesh samples poorly, gives 16% of the conductivity.", "By the fitted force constants, the lowest optical mode at Γ is 42 cm⁻¹, with 57% of its kinetic energy on Cd, 19% on Sn and 16% on Sb; and the lowest mode of the waves that double the cell, at q = (1/2, 1/2, 0), is 33 cm⁻¹, with 46% of its kinetic energy on Sb, 35% on Cd and 18% on Sn. Under 40 cm⁻¹ the fit can be off by tens of cm⁻¹, and can hide a weak instability.", "A separate calculation of its harmonic spectrum, by frozen waves, found no imaginary mode at its own wavevectors.", "The remaining notes are on the crystal's structure and ground state.", "In r²SCAN+rVV10, a gap as narrow as this crystal's is often half the real one, or less."]}, "run_times": {"this_property": ["Drawing of randomly displaced supercells: 1 s on 4 vCPUs (AMD EPYC).", "r²SCAN+rVV10 single point, 182 runs: from 15 s (32 atoms, 16 k-points) to 90 s (24 atoms, 75 k-points) on 16 vCPUs (AMD EPYC), summing to 89 min.", "phono3py and FourPhonon, phonon Boltzmann transport with three-phonon scattering and randomly sampled four-phonon processes, after a fit of force constants to given forces (8 atoms, 1,210 three-phonon q-points): 2.9 min on 16 vCPUs (Intel Xeon).", "Together these used 24 vCPU-hours."]}}